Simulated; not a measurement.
{"series": "A molecule parts over two of the surface's atoms (the proton's relay: H₂O; the surface: hydroxylated monoclinic ZrO₂(001), with 7.5 bridging OH per nm²; the atoms to which its halves are drawn: Zr and OH)", "what_changes": "the etchant", "about": "These values are gathered from the members' own records, and the series may have further members that aren't given here. A pair of members is compared in the methods that have both. The methods disagree on it if two put it in opposite orders, each by more than any stated margin, and it's otherwise too close to tell if one is within that margin. Signs are counted likewise. A percentage is null where the mean size is within the margin. Agreement between methods doesn't show that they're right.", "quantities": [{"quantity": "the largest rise on the whole way from the reactants to the products, any desorption included, in eV", "methods_and_checks": ["Plane-wave PAW DFT on slabs in VASP 6.6.1, with no zero-point terms. A learned potential proposed the structures, r²SCAN+rVV10 converged them, and any other method is a single point on those. This sort of step hasn't been checked against measurements. Where 17 saddles from the same search were set against experiments, mostly for small molecules on silicon and metals, r²SCAN+rVV10's energy from the gas was off by 0.38 eV on average (70% of their mean size), and too low in 16. These checks, and any counts of repeated searches, are from calculations in our DFT code, another code. The quickest 26 of 28 steps that were searched afresh in both codes had the same sort of outcome, though in one a search found only a part of the path. Their r²SCAN+rVV10 barriers and other energies differed by a mean 0.018 eV (under 2%), and by at most 0.05 eV but for two reaction energies (0.13 and 0.28 eV), whose searches probably found different products. The other 2 weren't compared. RPBE has no dispersion term, so can put a state that dispersion binds, as it does a large adsorbed molecule, far too high. The methods' agreement is therefore also counted without it."]}, {"quantity": "the reaction energy, in eV", "methods_and_checks": ["Plane-wave PAW DFT on slabs in VASP 6.6.1, with no zero-point terms. A learned potential proposed the structures, r²SCAN+rVV10 converged them, and any other method is a single point on those. This sort of step hasn't been checked against measurements. Where 17 saddles from the same search were set against experiments, mostly for small molecules on silicon and metals, r²SCAN+rVV10's energy from the gas was off by 0.38 eV on average (70% of their mean size), and too low in 16. These checks, and any counts of repeated searches, are from calculations in our DFT code, another code. The quickest 26 of 28 steps that were searched afresh in both codes had the same sort of outcome, though in one a search found only a part of the path. Their r²SCAN+rVV10 barriers and other energies differed by a mean 0.018 eV (under 2%), and by at most 0.05 eV but for two reaction energies (0.13 and 0.28 eV), whose searches probably found different products. The other 2 weren't compared. RPBE has no dispersion term, so can put a state that dispersion binds, as it does a large adsorbed molecule, far too high. The methods' agreement is therefore also counted without it."], "members": [{"member": "HCl", "note": "It's to the lowest product found, which is at another bond or site than the path. The path's own is +0.22 eV in r²SCAN+rVV10. r²SCAN+rVV10 chose that product, and in RPBE the record's other one is lower.", "r²SCAN+rVV10": 0.01, "HSE06-D3(BJ)": -0.11, "rev-vdW-DF2": 0.01, "RPBE": 0.07}, {"member": "HF", "note": "Its own record lists a doubt. It's to the lowest product found, which is at another bond or site than the path. The path's own is +0.11 eV in r²SCAN+rVV10.", "r²SCAN+rVV10": -0.49, "HSE06-D3(BJ)": -0.42, "rev-vdW-DF2": -0.46, "RPBE": -0.59}], "agreement": {"margin": 0.03, "all methods but RPBE": {"on_each_member's_sign": {"agree": 1, "disagree": 0, "too_close_to_tell": 1}, "on_each_pair's_order": {"agree": 1, "disagree": 0}}, "all methods": {"on_each_member's_sign": {"agree": 1, "disagree": 1}, "on_each_pair's_order": {"agree": 1, "disagree": 0}}, "HSE06-D3(BJ) against r²SCAN+rVV10": {"on_each_member's_sign": {"agree": 1, "disagree": 0, "too_close_to_tell": 1}, "on_each_pair's_order": {"agree": 1, "disagree": 0}, "mean_difference": -0.025, "mean_absolute_difference_as_percent_of_the_mean_size": 38.0, "mean_absolute_difference_in_changes_between_members_as_percent_of_their_mean_size": 38.0}, "rev-vdW-DF2 against r²SCAN+rVV10": {"on_each_member's_sign": {"agree": 1, "disagree": 0, "too_close_to_tell": 1}, "on_each_pair's_order": {"agree": 1, "disagree": 0}, "mean_difference": 0.015, "mean_absolute_difference_as_percent_of_the_mean_size": 6.0, "mean_absolute_difference_in_changes_between_members_as_percent_of_their_mean_size": 6.0}, "RPBE against r²SCAN+rVV10": {"on_each_member's_sign": {"agree": 1, "disagree": 0, "too_close_to_tell": 1}, "on_each_pair's_order": {"agree": 1, "disagree": 0}, "mean_difference": -0.02, "mean_absolute_difference_as_percent_of_the_mean_size": 32.0, "mean_absolute_difference_in_changes_between_members_as_percent_of_their_mean_size": 32.0}}}]}